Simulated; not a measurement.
{"formula": "BaSrH2F6", "space_group": "C2/c", "property": "refractive index and optical absorption", "method": {"name": "r²SCAN by independent particles, moved to HSE06's gap, without excitons, local fields, phonons or spin–orbit coupling", "program": "dft", "known_error": "In our tests on 54 crystals with direct gaps over 1.2 eV, it missed the refractive index measured below the gap by 3% on average, while Abbe numbers were about a quarter too high, and absorption near the edge was often only half the measured."}, "notes": ["The onsets rest on HSE06's gap, which is too narrow in such halides, and leave out excitons, which lower a real edge and so take back part of that error. In our tests on five, that gap lay from 1.5 eV under the measured edge of absorption to 0.3 above it.", "The remaining notes are on the crystal's structure and ground state.", "The gap of a halide in r²SCAN is typically 25 to 35% too narrow, by our tests."], "values": {"refractive_index_at_long_wavelengths": 1.48, "electronic_permittivity": 2.2, "refractive_index_at_589_nm": 1.49, "refractive_index_at_589_nm_by_polarisation": {"at 25° from a": 1.47, "at 58° from c": 1.49, "along b": 1.5}, "birefringence_at_long_wavelengths": 0.028, "birefringence_at_589_nm": 0.028, "abbe_number": 100, "onset_of_direct_absorption_at_1_per_μm_eV": 9.24, "onset_above_band_gap_eV": 0.1, "onset_of_direct_absorption_at_10_per_μm_eV": 10.28, "direct_absorption_at_589_nm_per_μm": 0, "efficiency_of_an_ideal_solar_cell_0.5_μm_thick_by_direct_absorption_percent": 0.0}, "structure": {"cell": {"a": 8.638, "b": 9.296, "c": 7.62, "beta": 122.52}, "sites": [["Ba", "4e", 0, 0.1014, 0.25], ["Sr", "4e", 0, 0.6581, 0.25], ["H", "8f", 0.2146, 0.3554, 0.2574], ["F", "8f", 0.1234, 0.4344, 0.1548], ["F", "8f", 0.1422, 0.1208, 0.9921], ["F", "8f", 0.189, 0.2406, 0.6246]], "relaxed_in": "r²SCAN", "starting_structure": "a calculated one from the Alexandria database"}, "ground_state": {"method": "r²SCAN", "program": "dft", "energy_above_hull_meV_per_atom": 35, "magnetic_order": "none"}, "notes_on_the_results": {"notes": ["Every transition is moved up by 1.32 eV, which makes the least direct gap 9.14 eV, as in HSE06. That is also its band gap.", "The transition across r²SCAN's least direct gap, at Γ, is allowed: its Kane energy 2|p|²/m is 1.10 eV, as a mean over polarisations. Another strong transition lies only 0.14 eV higher, and isn't counted.", "Some polarisation reaches 1 per μm at 9.17 eV, and at 9.30 eV all of them do, a spread of 0.13 eV. The first polarisation lies nearly perpendicular to the ab plane and the last along a, 79° apart.", "Up to 16 eV, the mean ε₂, smoothed by 0.1 eV, has a peak of 2.8 at 11.9 eV."]}, "run_times": {"this_property": ["HSE06 single point with band energies (20 atoms, 3×3×3 k-mesh, bands at 5 k-points): 19 s on 16 vCPUs (Intel Xeon).", "r²SCAN single point with independent-particle optics (20 atoms, 75 k-points, 153 bands, k·p interpolation between the k-points): 2.2 min on 4 vCPUs (Intel Xeon).", "r²SCAN single point with independent-particle optics (20 atoms, 75 k-points, 1 k-point for the optics, 67 empty bands): 33 s on 4 vCPUs (Intel Xeon).", "Together these used 16 vCPU-minutes."]}}